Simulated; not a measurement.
{"formula": "Ca2BiNbO6", "space_group": "Cmc2_1", "property": "dielectric response", "method": {"name": "r²SCAN perturbation theory, at 0 K", "program": "dft", "known_error": "In our tests of r²SCAN on salts of Pb or Bi, without spin–orbit coupling, the static permittivity was typically 17% from the measured one and up to 68% (12 crystals), and no electronic permittivity under 10 was compared with a measurement."}, "notes": ["r²SCAN can greatly overstate the polar distortion of a salt of Pb or Bi, and the frequencies and the static permittivity may then be well off.", "The indices and the reflectance, at normal incidence, hold well below the gap and above the vibrations, and the polarisability is by Clausius and Mossotti's relation. A single permittivity is a mean over directions, and the single index and the reflectance follow from the mean electronic permittivity. The principal indices are listed lowest first, and the birefringence is their spread.", "Tensors have x along a and y in the plane of a and b, and a Born tensor is that of the atom at its site's listed position, with a row for each direction of the field. An element's sites are numbered in the structure's order.", "The listed frequencies are harmonic, at Γ and transverse, with each degenerate set given once. Stability away from Γ wasn't calculated.", "The static permittivity is for a cell that keeps its shape, so it leaves out any part from a piezoelectric strain.", "The remaining notes are on the crystal's structure and ground state.", "With spin–orbit coupling a gap in r²SCAN is usually too narrow, so it needn't be nearer the real one than the gap without."], "values": {"static_permittivity": 12.3, "electronic_permittivity": 3.8, "ionic_permittivity": 8.49, "refractive_index": 1.95, "principal_refractive_indices": [1.895, 1.907, 2.041], "birefringence": 0.146, "reflectance_below_the_gap": 0.104, "electronic_polarisability_Å3_per_formula_unit": 17.7, "static_permittivity_tensor": [[10.0, 0, 0], [0, 11.0, 0], [0, 0, 15.9]], "electronic_permittivity_tensor": [[3.59, 0, 0], [0, 3.64, 0], [0, 0, 4.17]], "born_charges_e": [{"site": "Ca", "mean": 2.54, "tensor": [[2.8, -0.37, -0.22], [-0.2, 2.4, 0.01], [0.07, -0.15, 2.41]]}, {"site": "Bi", "mean": 3.59, "tensor": [[2.72, 0, 0], [0, 3.09, -0.24], [0, -0.02, 4.97]]}, {"site": "Nb", "mean": 3.97, "tensor": [[3.74, 0, 0], [0, 3.66, 0.08], [0, 0.01, 4.49]]}, {"site": "O1", "mean": -1.97, "tensor": [[-1.49, 0, 0], [0, -2.79, -0.68], [0, -0.6, -1.64]]}, {"site": "O2", "mean": -2.27, "tensor": [[-1.51, 0, 0], [0, -1.62, -0.04], [0, 0.08, -3.68]]}, {"site": "O3", "mean": -2.27, "tensor": [[-2.13, 0.1, 0.05], [0.07, -1.73, 0.35], [0.05, 1.02, -2.95]]}, {"site": "O4", "mean": -1.92, "tensor": [[-2.39, -0.54, 0.45], [-0.64, -1.84, 0.34], [0.48, 0.27, -1.53]]}], "infrared_active_frequencies_cm-1": [77, 86, 97, 106, 111, 129, 134, 146, 147, 154, 173, 174, 174, 225, 231, 241, 245, 247, 251, 254, 263, 271, 282, 285, 296, 318, 321, 341, 351, 357, 385, 388, 425, 451, 455, 508, 545, 698, 717, 728, 728, 756, 834, 842], "permittivity_that_each_adds": [0.71, 0.05, 0.24, 0.17, 0.44, 0.03, 0.03, 0.14, 0.0, 0.03, 0.79, 0.49, 0.14, 0.08, 0.02, 0.6, 0.69, 0.04, 0.03, 0.0, 0.33, 0.03, 0.15, 0.21, 0.45, 0.39, 0.64, 0.55, 0.03, 0.08, 0.03, 0.08, 0.01, 0.06, 0.04, 0.0, 0.04, 0.27, 0.18, 0.0, 0.17, 0.0, 0.0, 0.0], "other_optical_frequencies_cm-1": [69, 108, 125, 138, 173, 199, 241, 297, 320, 348, 363, 465, 775], "highest_polar_longitudinal_frequency_cm-1": 843}, "structure": {"cell": {"a": 8.998, "b": 12.129, "c": 5.645}, "sites": [["Ca", "8b", 0.197, 0.1044, 0], ["Bi", "4a", 0, 0.4127, 0.0168], ["Nb", "4a", 0, 0.186, 0.4606], ["O", "4a", 0, 0.0499, 0.3107], ["O", "4a", 0, 0.1849, 0.7907], ["O", "8b", 0.1518, 0.4943, 0.7553], ["O", "8b", 0.1643, 0.2528, 0.3299]], "relaxed_in": "r²SCAN", "starting_structure": "a calculated one from the Open Quantum Materials Database"}, "ground_state": {"method": "r²SCAN", "program": "dft", "energy_above_hull_meV_per_atom": 40, "magnetic_order": "none"}, "notes_on_the_results": {"notes": ["Of the 8.49 that the ions add to the mean permittivity, 0.79 comes from the vibration at 173 cm⁻¹ (kinetic energy 64% Ca, 20% Nb and 15% O), 0.71 from that at 77 cm⁻¹ (45% Bi, 24% O and 23% Nb) and 0.69 from that at 245 cm⁻¹ (87% O). The polar vibrations' mean frequency, weighted by what each adds and taken over inverse squares, is 163 cm⁻¹.", "The lowest optical vibration's kinetic energy is 65% Bi and 20% Ca, and the highest one's 98% O.", "The remaining notes are on the crystal's structure and ground state.", "Without spin–orbit coupling, a wide gap in r²SCAN of an oxide of Bi is typically within about 10% of the measured edge of absorption."]}, "run_times": {"this_property": ["r²SCAN DFPT Γ-point phonons, permittivity and Born charges with their ground state (20 atoms, 36 k-points, further k-points of its own for the field's response): 47 s on 16 vCPUs (AMD EPYC)."]}}